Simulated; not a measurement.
{"title": "HF turning OH into H₂O, with H₂O as the proton's relay, on hydroxylated wurtzite ZnO(10-10), with 3.0 terminal OH, 3.0 bridging OH and 3.0 H₂O per nm²", "sort": "an anion's removal by an acid", "process": "chemical etching, by neutral molecules or atoms in a vacuum, with no ions, light or solvent", "equation": "*Zn + *OH + HF(g) + H₂O(g) → *Zn–F + H₂O(g) + H₂O(g)", "notation": "A star marks an atom that is bound to the rest of the solid, a dot a dangling bond, and (g) one molecule or atom in the gas.", "surface": "hydroxylated wurtzite ZnO(10-10), with 3.0 terminal OH, 3.0 bridging OH and 3.0 H₂O per nm².", "molecules": ["HF, hydrogen fluoride", "H₂O, water"], "series": [{"series": "A molecule parts over two of the surface's atoms (the proton's relay: H₂O; the surface: hydroxylated wurtzite ZnO(10-10), with 3.0 terminal OH, 3.0 bridging OH and 3.0 H₂O per nm²; the atoms to which its halves are drawn: Zn and OH)", "what_changes": "the etchant", "here": "HF"}, {"series": "A molecule parts over two of the surface's atoms (the etchant: HF; the surface: hydroxylated wurtzite ZnO(10-10), with 3.0 terminal OH, 3.0 bridging OH and 3.0 H₂O per nm²; the atoms to which its halves are drawn: Zn and OH)", "what_changes": "the proton's relay", "here": "H₂O"}, {"series": "A molecule parts over two of the surface's atoms (the etchant: HF; the proton's relay: H₂O; the atoms to which its halves are drawn: a cation and OH)", "what_changes": "the surface and its site", "here": "hydroxylated wurtzite ZnO(10-10), with 3.0 terminal OH, 3.0 bridging OH and 3.0 H₂O per nm²; Zn and OH"}], "method": {"slab": "The slab was cut from the bulk crystal, with 4 bilayers, of which the lowest 2 are held. Water was partly split on it, at places that were sought with the learned potential PET-MAD and ranked in r²SCAN+rVV10. Its back has the same ending, which is held too. For this record DFT relaxed all but the 88 held atoms of the slab's 176 (Zn₆₄H₃₂O₈₀), in a periodic cell of 12.90 by 10.39 Å at 90° (1.34 nm²) that is 30 Å high. The cell's sides and the held atoms' places were set beforehand, with our DFT code, another plane-wave PAW code.", "dft": "Plane-wave PAW DFT in VASP 6.6.1, with a cutoff of 500 eV, the Γ point alone, Gaussian smearing of 0.01 eV and a dipole correction. Each gas is one molecule in a box, at the same cutoff. The PAW datasets are VASP's F_GW_new, H_GW, O_GW_new and Zn_GW, whose projectors are applied in real space on slabs. Structures were converged on r²SCAN+rVV10's own forces, to 0.03 eV/Å unless a doubt says otherwise, by our optimiser, in which a learned potential only chooses the next point. Each energy is then a single point from a fresh start, with its total moment held at a whole number. Where a closed shell on a slab had orbitals that polarise easily, or a narrow gap, a start with opposed moments was tried too, and a triplet if that won, if the gap was narrow or, in r²SCAN+rVV10, if one atom had filled and empty levels close together. A molecule with a small gap was tried at other total moments. Other methods began from r²SCAN+rVV10's moments, and on a slab kept an open shell's total. The lowest state is given, and that search can miss a lower one. The values in HSE06-D3(BJ), rev-vdW-DF2 and RPBE are such single points on r²SCAN+rVV10's structures, and not those methods' own minima or saddles. RPBE has no dispersion term, so can put a state that dispersion binds, as it does a large adsorbed molecule, far too high. Short launches in RPBE start each run, seed its spins, and print the charges of r²SCAN+rVV10's orbitals, which they then hold still. Their energies and forces, of which VASP can warn, aren't used. HSE06's exact exchange is on VASP's coarser grid (PRECFOCK = Fast), which by an estimate puts about 1% of such cases off by 0.02 to 0.05 eV, or over 10% of a small value.", "search": "Paths were searched with the potential PET-MAD (PET-MAD-S 1.6, learned from r²SCAN without spin), with D3(BJ) added. From 5 choices of reacting atoms it relaxed 179 poses with the bonds half made, tried to climb from 26 of them to saddles, and drove the bonds from 16 other starts, and found 29 paths, repeats included. The choices were of these sorts: over two bonded atoms; over two atoms that aren't bonded. 5 of the lowest paths were then tried in DFT. The record gives one that runs downhill from the gas if there is one, and otherwise the lowest, preferring those without side reactions. Each saddle has a negative curvature in DFT, and was followed down on both sides. A lower path, or another reaction altogether, may exist. Any barrier between the gas and the path's start wasn't searched for in DFT. Beside those counts, a second search from 40 new starts, with another learned potential, offered DFT two further paths. The lowest product was also sought by a second search, from new starts.", "zero_point_terms": "They are harmonic, from the vibrations of 12 atoms at and around the reacting bonds, with all the others held. DFT's are from central differences of 0.03 Å, which soften the turning of an X–H, so that a free H₂'s or HF's reads up to about 200i cm⁻¹. "}, "known_errors": ["This sort of step hasn't been checked against measurements. Where 17 saddles from the same search were set against experiments, mostly for small molecules on silicon and metals, r²SCAN+rVV10's energy from the gas was off by 0.38 eV on average (70% of their mean size), and too low in 16. These checks, and any counts of repeated searches, are from calculations in our DFT code, another code. The quickest 26 of 28 steps that were searched afresh in both codes had the same sort of outcome, though in one a search found only a part of the path. Their r²SCAN+rVV10 barriers and other energies differed by a mean 0.018 eV (under 2%), and by at most 0.05 eV but for two reaction energies (0.13 and 0.28 eV), whose searches probably found different products. The other 2 weren't compared.", "In a random 44 steps with a whole barrier, a harder search from another seed moved that by a mean 0.04 eV (3%), and lowered no highest saddle by over 0.05 eV, but in two it found only a barrier 0.3 or 0.5 eV (5 or 48%) higher. Of eight with a partial or stray path, it lowered one by 1.05 eV (75% of those barriers' mean). Of 11 with no barrier, it gave a saddle in one. ", "Energies are electronic ones, extrapolated to no smearing, with no zero-point, thermal or entropy terms and no spin–orbit coupling. They hold for this slab and coverage, and the slab's size wasn't varied for this case."], "reacting_bonds": {"mechanism_searched": "The molecule's F goes to Zn. Its H goes to OH, which leaves as H₂O. The proton goes by way of H₂O, which takes it and gives up one of its own.", "site_and_mechanism": "over two bonded atoms", "bonds_to_form": ["Zn149–F177", "O179–H178", "O164–H180"], "bonds_to_break": ["F177–H178", "O179–H180"], "bonds_free_to_break_or_stay": ["O164–Zn149"]}, "outcome": "One saddle was found on the path. The step's largest rise is from the path's end to the products apart.", "values": [{"quantity": "barrier", "definition": "The energy of the saddle less that of the adsorbed complex. The path itself starts 0.22 eV above the latter, and no barrier between those two was calculated.", "eV": {"r²SCAN+rVV10": 0.24, "HSE06-D3(BJ)": 0.35, "rev-vdW-DF2": 0.32, "RPBE": 0.43}, "agreement": "The slab's 3 methods with dispersion span 0.11 eV, or 46% of r²SCAN+rVV10's value.", "zero_point_term_to_add_eV": {"r²SCAN+rVV10": -0.1}}, {"quantity": "saddle's energy from the gas", "definition": "The energy of the saddle less that of the reactants apart. It's negative where the saddle lies below the gas's level.", "eV": {"r²SCAN+rVV10": -1.19, "HSE06-D3(BJ)": -0.96, "rev-vdW-DF2": -0.98, "RPBE": -0.22}, "agreement": "The slab's 3 methods with dispersion agree on the sign, and span 0.23 eV, or 19% of r²SCAN+rVV10's value. RPBE, without dispersion, has the same sign as r²SCAN+rVV10.", "zero_point_term_to_add_eV": {"r²SCAN+rVV10": 0.09}}, {"quantity": "reverse barrier", "definition": "The energy of the saddle less that of the path's end.", "eV": {"r²SCAN+rVV10": 0.3, "HSE06-D3(BJ)": 0.28, "rev-vdW-DF2": 0.23, "RPBE": 0.27}, "agreement": "The slab's 3 methods with dispersion span 0.07 eV, or 23% of r²SCAN+rVV10's value.", "zero_point_term_to_add_eV": {"r²SCAN+rVV10": -0.14}}, {"quantity": "largest rise", "definition": "Each method's own largest rise from one state to a later one, between the reactants and the products, among the states that it calculated. In r²SCAN+rVV10 it's from the path's end to the products apart.", "eV": {"r²SCAN+rVV10": 1.16, "HSE06-D3(BJ)": 1.0, "rev-vdW-DF2": 1.01, "RPBE": 0.43}, "agreement": "The slab's 3 methods with dispersion span 0.16 eV, or 14% of r²SCAN+rVV10's value.", "zero_point_term_to_add_eV": {"r²SCAN+rVV10": -0.22}}, {"quantity": "adsorption energy", "definition": "The energy of the adsorbed complex less that of the reactants apart. It's negative where the gas binds, before it reacts. Only places near the reacting sites were searched.", "eV": {"r²SCAN+rVV10": -1.43, "HSE06-D3(BJ)": -1.3, "rev-vdW-DF2": -1.3, "RPBE": -0.66}, "agreement": "The slab's 3 methods with dispersion agree on the sign, and span 0.13 eV, or 9% of r²SCAN+rVV10's value. RPBE, without dispersion, has the same sign as r²SCAN+rVV10.", "zero_point_term_to_add_eV": {"r²SCAN+rVV10": 0.19}}, {"quantity": "reaction energy", "definition": "The energy of the products apart less that of the reactants apart. It's negative where the step releases energy. The surface after was relaxed from this path's end, and may not be in its lowest form.", "eV": {"r²SCAN+rVV10": -0.34, "HSE06-D3(BJ)": -0.31, "rev-vdW-DF2": -0.29, "RPBE": -0.39}, "agreement": "The slab's 3 methods with dispersion agree on the sign, and span 0.05 eV, or 15% of r²SCAN+rVV10's value. RPBE, without dispersion, has the same sign as r²SCAN+rVV10.", "zero_point_term_to_add_eV": {"r²SCAN+rVV10": 0.01}}, {"quantity": "reaction energy before anything leaves", "definition": "The energy of the path's end less that of the reactants apart.", "eV": {"r²SCAN+rVV10": -1.5, "HSE06-D3(BJ)": -1.24, "rev-vdW-DF2": -1.2, "RPBE": -0.5}, "agreement": "The slab's 3 methods with dispersion agree on the sign, and span 0.30 eV, or 20% of r²SCAN+rVV10's value. RPBE, without dispersion, has the same sign as r²SCAN+rVV10.", "zero_point_term_to_add_eV": {"r²SCAN+rVV10": 0.23}}, {"quantity": "desorption energy of what leaves", "definition": "The energy of the products apart less that of the path's end. It includes the surface's relaxation afterwards, and no barrier to it was searched for.", "eV": {"r²SCAN+rVV10": 1.16, "HSE06-D3(BJ)": 0.93, "rev-vdW-DF2": 0.92, "RPBE": 0.11}, "agreement": "The slab's 3 methods with dispersion agree on the sign, and span 0.24 eV, or 21% of r²SCAN+rVV10's value. RPBE, without dispersion, has the same sign as r²SCAN+rVV10.", "zero_point_term_to_add_eV": {"r²SCAN+rVV10": -0.22}}], "rate_constants": {"about": "log₁₀ of rates in s⁻¹ over one saddle at one site, by harmonic transition-state theory. Each takes its method's energies, and r²SCAN+rVV10's quantum vibrations of the atoms that the zero-point terms cover, with those under 50 cm⁻¹ raised to that. The spread is that of the methods with dispersion. It isn't the whole error, since tunnelling, other paths, anharmonic motion and the other atoms' entropy are left out. None is given where a barrier is too low for the theory, or from a molecule that the method binds by under 3kT. They haven't been checked against measurements, and aren't rates of growth or etching.", "tables": [{"of": "From the adsorbed complex over the saddle. The molecule can desorb instead, so this doesn't rank gases by how readily they react. The products lie above this saddle, so the whole step can be far slower.", "rates": [{"celsius": 25, "log10_per_second": {"r²SCAN+rVV10": 10.3, "HSE06-D3(BJ)": 8.4, "rev-vdW-DF2": 8.9, "RPBE": 7.0}, "spread_in_decades": 1.9}, {"celsius": 250, "log10_per_second": {"r²SCAN+rVV10": 11.5, "HSE06-D3(BJ)": 10.4, "rev-vdW-DF2": 10.7, "RPBE": 9.6}, "spread_in_decades": 1.1}, {"celsius": 600, "log10_per_second": {"r²SCAN+rVV10": 12.2, "HSE06-D3(BJ)": 11.6, "rev-vdW-DF2": 11.7, "RPBE": 11.1}, "spread_in_decades": 0.6}]}, {"of": "Backwards from the path's end over the saddle. The molecule can desorb instead, so this doesn't rank gases by how readily they react.", "rates": [{"celsius": 25, "log10_per_second": {"r²SCAN+rVV10": 9.9, "HSE06-D3(BJ)": 10.2, "rev-vdW-DF2": 11.1, "RPBE": null}, "spread_in_decades": 1.2}, {"celsius": 250, "log10_per_second": {"r²SCAN+rVV10": 11.0, "HSE06-D3(BJ)": 11.2, "rev-vdW-DF2": 11.7, "RPBE": null}, "spread_in_decades": 0.7}, {"celsius": 600, "log10_per_second": {"r²SCAN+rVV10": 11.6, "HSE06-D3(BJ)": 11.8, "rev-vdW-DF2": 12.1, "RPBE": null}, "spread_in_decades": 0.5}]}]}, "notes": ["A separate search over sites and conformers found no product of this equation alone that lies more than 0.05 eV below this path's."], "states": {"about": "All of these are r²SCAN+rVV10's, unless a key names another method. An atom's number is its place in the cell, and a bonded neighbour is any atom within about 1.3 times the sum of the covalent radii, which at a saddle can be a mere contact. Energies count from the surface before the step, with any arriving gas far away. An imaginary wavenumber is from DFT's curvature along a direction that the optimiser's model gave, so its size is roughly a lower limit. Stiff vibrations are the harmonic ones above 1300 cm⁻¹, of the atoms around the reacting bonds alone. A slab's gap and edges are those of the whole thin slab at its k-points, surface states and underside included, so they aren't the material's own. Where a molecule has no bound empty level, its LUMO is a state of its box. The dipole is the whole cell's, and is positive where its positive end is on top. Bader's charges are from VASP's smooth valence density, in basins that critic2 found, and in tests lay up to 0.23 e from those of our DFT code (about 6% of Si's, and 10% of H's). ", "in_order": [{"state": "the surface before the step", "is": "a minimum", "lengths_Å": {"O164–Zn149": 1.93}, "stiff_vibrations_per_cm": [3127, 3815], "bonded_neighbours_Å": {"Zn149": "O164 1.93, O129 1.97, O121 1.98, O138 2.01", "O164": "H173 0.96, Zn149 1.93"}, "bader_charges_e": {"Zn149": 1.29, "O164": -1.29}, "gap_eV": {"r²SCAN+rVV10": 1.77, "HSE06-D3(BJ)": 3.11}, "band_edges_from_the_vacuum_eV": {"r²SCAN+rVV10": {"highest_filled": -5.85, "lowest_empty": -4.08}, "HSE06-D3(BJ)": {"highest_filled": -6.8, "lowest_empty": -3.69}}, "dipole_e_Å": -0.05}, {"state": "the first arriving gas", "is": "a molecule of HF", "lengths_Å": {"F177–H178": 0.92}, "stiff_vibrations_per_cm": [4055], "bonded_neighbours_Å": {"F177": "H178 0.92", "H178": "F177 0.92"}, "bader_charges_e": {"F177": -0.77, "H178": 0.77}, "homo_lumo_gap_eV": {"r²SCAN+rVV10": 9.72, "HSE06-D3(BJ)": 10.73}}, {"state": "the second arriving gas", "is": "a molecule of H₂O", "lengths_Å": {"O179–H180": 0.96}, "stiff_vibrations_per_cm": [1629, 3778, 3882], "bonded_neighbours_Å": {"O179": "H180 0.96, H181 0.96", "H180": "O179 0.96"}, "bader_charges_e": {"O179": -1.25, "H180": 0.62}, "homo_lumo_gap_eV": {"r²SCAN+rVV10": 7.19, "HSE06-D3(BJ)": 7.95}}, {"state": "the adsorbed complex", "is": "a minimum off the path, the lowest that was found with the gas whole, which may lie at another site", "energy_eV": -1.43, "lengths_Å": {"O179–H178": 1.26, "F177–H178": 1.09, "O179–H180": 1.02, "H180–O165": 1.57, "F177–H153": 1.63}, "stiff_vibrations_per_cm": [1333, 1510, 1538, 1694, 2812, 3269, 3453, 3778], "bonded_neighbours_Å": {"H153": "O138 0.99", "O165": "H174 0.96, Zn150 1.94", "F177": "H178 1.09", "H178": "F177 1.09", "O179": "H181 0.98, H180 1.02", "H180": "O179 1.02"}, "bader_charges_e": {"H153": 0.69, "O165": -1.29, "F177": -0.81, "H178": 0.72, "O179": -1.32, "H180": 0.67, "sum over the atoms from the gas": -0.06}, "gap_eV": {"r²SCAN+rVV10": 1.78, "HSE06-D3(BJ)": 3.11}, "dipole_e_Å": -0.32}, {"state": "the path's start", "is": "a minimum", "energy_eV": -1.22, "lengths_Å": {"Zn149–F177": 3.01, "O179–H178": 1.5, "O164–H180": 1.41, "F177–H178": 0.98, "O179–H180": 1.06, "O164–Zn149": 1.97}}, {"state": "the saddle", "is": "a saddle", "energy_eV": -1.19, "lengths_Å": {"Zn149–F177": 2.62, "O179–H178": 1.34, "O164–H180": 1.21, "F177–H178": 1.04, "O179–H180": 1.19, "O164–Zn149": 2.01}, "angles_deg": {"H178–F177–Zn149": 99, "O164–Zn149–F177": 79, "F177–H178–O179": 163, "H180–O179–H178": 89, "O179–H180–O164": 165, "Zn149–O164–H180": 115}, "imaginary_wavenumber_per_cm": 277, "stiff_vibrations_per_cm": [1423, 1732, 2140, 3212, 3664, 3851], "bonded_neighbours_Å": {"Zn149": "O121 1.96, O129 2.00, O138 2.00, O164 2.01", "O164": "H173 0.97, H180 1.21, Zn149 2.01", "F177": "H178 1.04", "H178": "F177 1.04", "O179": "H181 0.96, H180 1.19", "H180": "O179 1.19, O164 1.21"}, "bader_charges_e": {"Zn149": 1.32, "O164": -1.32, "F177": -0.81, "H178": 0.72, "O179": -1.31, "H180": 0.66}, "gap_eV": {"r²SCAN+rVV10": 1.78, "HSE06-D3(BJ)": 3.11}, "dipole_e_Å": 0.19}, {"state": "the path's end", "is": "a minimum", "energy_eV": -1.5, "lengths_Å": {"Zn149–F177": 2.05, "O179–H178": 1.01, "O164–H180": 0.98, "F177–H178": 1.47, "O179–H180": 1.78, "O164–Zn149": 2.2}, "stiff_vibrations_per_cm": [1587, 1637, 2896, 3239, 3367, 3465, 3842], "bonded_neighbours_Å": {"Zn149": "O121 1.98, O129 2.01, O138 2.03, O164 2.20, F177 2.05", "O164": "H173 0.98, H180 0.98, Zn149 2.20", "F177": "Zn149 2.05, Zn141 2.24", "H178": "O179 1.01", "O179": "H181 0.96, H178 1.01", "H180": "O164 0.98"}, "bader_charges_e": {"Zn149": 1.35, "O164": -1.36, "F177": -0.8, "H178": 0.71, "O179": -1.34, "H180": 0.69}, "gap_eV": {"r²SCAN+rVV10": 1.78, "HSE06-D3(BJ)": 3.11}, "dipole_e_Å": 0.29, "other_bonds_since_the_reactants": "Zn141–F177 formed"}, {"state": "the surface after the step", "is": "a minimum", "lengths_Å": {"Zn149–F177": 1.92}, "stiff_vibrations_per_cm": [3130], "bonded_neighbours_Å": {"Zn149": "F177 1.92, O129 1.95, O121 1.97, O138 2.00", "F177": "Zn149 1.92"}, "bader_charges_e": {"Zn149": 1.32, "F177": -0.78}, "gap_eV": {"r²SCAN+rVV10": 1.77, "HSE06-D3(BJ)": 3.11}, "band_edges_from_the_vacuum_eV": {"r²SCAN+rVV10": {"highest_filled": -6.14, "lowest_empty": -4.36}, "HSE06-D3(BJ)": {"highest_filled": -7.08, "lowest_empty": -3.97}}, "dipole_e_Å": -0.26}, {"state": "the first leaving gas", "is": "a molecule of H₂O", "lengths_Å": {"O164–H180": 0.96}, "stiff_vibrations_per_cm": [1637, 3781, 3885], "bonded_neighbours_Å": {"O164": "H173 0.96, H180 0.96", "H180": "O164 0.96"}, "bader_charges_e": {"O164": -1.24, "H180": 0.62}, "homo_lumo_gap_eV": {"r²SCAN+rVV10": 7.2, "HSE06-D3(BJ)": 7.96}}, {"state": "the second leaving gas", "is": "a molecule of H₂O", "lengths_Å": {"O179–H178": 0.96}, "stiff_vibrations_per_cm": [1632, 3780, 3883], "bonded_neighbours_Å": {"H178": "O179 0.96", "O179": "H181 0.96, H178 0.96"}, "bader_charges_e": {"H178": 0.61, "O179": -1.22}, "homo_lumo_gap_eV": {"r²SCAN+rVV10": 7.2, "HSE06-D3(BJ)": 7.95}}]}, "structures": {"about": "Positions in Å of the reacting groups and the atoms that hold them, with the vacuum along +z. The minima and saddles are r²SCAN+rVV10's. The slab is periodic in its plane, so two bonded atoms may be printed a cell apart.", "the path's start": "O121 3.21 7.14 16.85; O129 0.00 7.15 16.76; O138 1.61 9.69 17.70; Zn141 4.84 7.84 17.80; Zn149 1.59 7.70 17.82; O164 1.27 6.54 19.38; H173 0.35 6.61 19.66; F177 3.23 9.02 19.97; H178 3.15 8.25 20.58; O179 3.00 6.85 21.10; H180 2.18 6.65 20.46; H181 2.77 6.67 22.01", "the saddle": "O121 3.20 7.14 16.86; O129 0.00 7.16 16.78; O138 1.59 9.72 17.67; Zn141 4.81 7.84 17.85; Zn149 1.60 7.73 17.83; O164 1.18 6.54 19.40; H173 0.26 6.61 19.69; F177 3.19 8.73 19.66; H178 3.10 7.99 20.38; O179 2.93 6.81 21.00; H180 1.97 6.61 20.32; H181 2.73 6.84 21.94", "the path's end": "O121 3.21 7.10 16.81; O129 0.06 7.18 16.84; O138 1.58 9.78 17.64; Zn141 4.75 7.83 17.91; Zn149 1.68 7.76 17.88; O164 0.94 6.48 19.51; H173 -0.02 6.55 19.72; F177 3.05 8.27 19.30; H178 3.04 7.55 20.59; O179 2.98 6.78 21.24; H180 1.47 6.55 20.33; H181 3.04 7.14 22.13"}, "run_times": ["search for the step's paths with the learned potential PET-MAD and D3(BJ) (181 atoms): 5,356 s on 16 vCPUs (AMD EPYC).", "starts for a second search with the learned potential PET-MAD and D3(BJ) (181 atoms): 691 s on 8 vCPUs (AMD EPYC).", "searches for saddles and their ends with a learned potential, and not DFT (181 atoms): 104 s on one shared H100.", "single points on a second search's paths with the learned potential PET-MAD and D3(BJ) (181 atoms): 195 s on 4 vCPUs (Intel Xeon).", "r²SCAN+rVV10 relaxation in VASP, with the learned potential PET-MAD choosing the steps, 9 runs (175 to 181 atoms): 979 to 10,937 s each on 32 vCPUs (AMD EPYC, Intel Xeon).", "r²SCAN+rVV10 single point in VASP, after a rough start in RPBE, 12 runs (175 to 181 atoms): 770 to 1,420 s each on 32 vCPUs (AMD EPYC, Intel Xeon).", "r²SCAN+rVV10 relaxation of a molecule in VASP, with the learned potential PET-MAD choosing the steps, 4 runs (2 to 3 atoms): 79 to 133 s each on 8 vCPUs (AMD EPYC, Intel Xeon).", "r²SCAN+rVV10 single point of a molecule in VASP, after a rough start in RPBE, 4 runs (2 to 3 atoms): 90 to 94 s each on 8 vCPUs (AMD EPYC).", "r²SCAN+rVV10 search for saddles and their ends in VASP, with the learned potential PET-MAD choosing the steps (181 atoms): 13,770 s on 32 vCPUs (AMD EPYC).", "search for the lowest product with the learned potential PET-MAD and D3(BJ), 2 runs (178 to 181 atoms): 267 to 437 s each on 16 vCPUs (Intel Xeon).", "first guesses at the step's saddles with the learned potential PET-MAD and D3(BJ) (178 atoms): 281 s on 16 vCPUs (Intel Xeon).", "relaxations with a learned potential, and not DFT (175 atoms): 22 s on one shared H100.", "checks of the proposed structures with the learned potential PET-MAD and D3(BJ) (178 atoms): 32 s on 8 vCPUs (Intel Xeon).", "relaxations with the learned potential PET-MAD and D3(BJ) (175 atoms): 41 s on 8 vCPUs (Intel Xeon).", "rev-vdW-DF2 single point of a molecule in VASP, after a rough start in RPBE, 4 runs (2 to 3 atoms): 34 to 42 s each on 8 vCPUs (AMD EPYC, Intel Xeon).", "RPBE single point of a molecule in VASP, after a rough start in RPBE, 4 runs (2 to 3 atoms): 19 to 20 s each on 8 vCPUs (AMD EPYC, Intel Xeon).", "HSE06-D3(BJ) single point of a molecule in VASP, after a rough start in RPBE, 4 runs (2 to 3 atoms): 25 to 30 s each on 8 vCPUs (AMD EPYC, Intel Xeon).", "rev-vdW-DF2 single point in VASP, after a rough start in RPBE, 5 runs (175 to 181 atoms): 948 to 1,530 s each on 16 vCPUs (AMD EPYC, Intel Xeon).", "RPBE single point in VASP, after a rough start in RPBE, 5 runs (175 to 181 atoms): 843 to 1,440 s each on 16 vCPUs (AMD EPYC, Intel Xeon).", "HSE06-D3(BJ) single point in VASP, after a rough start in RPBE, 5 runs (175 to 181 atoms): 1,960 to 3,131 s each on 32 vCPUs (AMD EPYC, Intel Xeon).", "r²SCAN+rVV10 force constants by finite differences in VASP, 5 runs (175 to 181 atoms): 13,909 to 32,748 s each on 32 vCPUs (AMD EPYC, Intel Xeon).", "r²SCAN+rVV10 force constants by finite differences in VASP, 4 runs (2 to 3 atoms): 263 to 465 s each on 8 vCPUs (AMD EPYC, Intel Xeon)."]}